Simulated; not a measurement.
{"formula": "Sn2Te3", "space_group": "Pnma", "property": "Mössbauer parameters", "of": {"nucleus": "119Sn"}, "method": {"name": "r²SCAN+rVV10", "program": "dft", "known_error": "In our tests its isomer shifts missed 27 measured ones by 0.12 mm/s on average, and its splittings were typically a quarter off, and too large for tin(II)."}, "notes": ["The parameters are for atoms at rest. Velocities are for the γ ray of 23.87 keV. The splitting has the sign of eQVzz, for the excited level's tabulated quadrupole moment Q of −132 mb (Stone, IAEA, INDC(NDS)-0833, 2021). A site's number counts its element's sites in the structure's order.", "The isomer shift is against CaSnO₃ or SnO₂, from the density at the nucleus by a straight line that is fitted to the measured shifts of 27 sites. How well it ranks similar crystals hasn't been tested.", "Spin–orbit coupling is left out, which can move the gradients at and beside Sn and Te. In our tests it moved some heavy elements' by next to nothing, and Bi's in Bi₂Se₃ by over half.", "Where the asymmetry is near 1, the signs and Vzz's axis say little."], "caution": "The crystal's structure or ground state is in some doubt; see the notes after the results.", "values": {"sites": {"Sn1": {"isomer_shift_mm_per_s": 3.36, "quadrupole_splitting_mm_per_s": 0.63, "Vzz_1e21_V_per_m2": -6.9, "asymmetry": 0.76, "Vzz_axis": "at 48° to its shortest bond (to Te)"}, "Sn2": {"isomer_shift_mm_per_s": 2.53, "quadrupole_splitting_mm_per_s": 0.5, "Vzz_1e21_V_per_m2": 5.29, "asymmetry": 0.98}}, "mean_isomer_shift_mm_per_s": 2.95}, "structure": {"cell": {"a": 9.668, "b": 4.292, "c": 16.143}, "sites": [["Sn", "4c", 0.0138, 0.25, 0.2051], ["Sn", "4c", 0.3013, 0.25, 0.9322], ["Te", "4c", 0.0024, 0.25, 0.3926], ["Te", "4c", 0.1919, 0.25, 0.7658], ["Te", "4c", 0.3897, 0.25, 0.5045]], "relaxed_in": "r²SCAN+rVV10", "starting_structure": "a guess, made by putting other elements into another crystal's structure, and relaxing or resizing it with learned potentials"}, "ground_state": {"method": "r²SCAN+rVV10", "program": "dft", "energy_above_hull_meV_per_atom": 42, "magnetic_order": "none"}, "notes_on_the_results": {"notes": ["At Sn2 the asymmetry is so near 1 that the quadrupole splitting and Vzz have no sign.", "By Löwdin's projections, Sn1's valence shell holds 1.88 s and 1.96 p electrons, of which the p orbital along the axis of Vzz holds 0.72 electrons, and the two across it 0.62 each on average; Sn2's valence shell holds 1.62 s and 2.22 p electrons, of which the p orbital along the axis of Vzz holds 0.70 electrons, and the two across it 0.76 each on average. These counts move charge from anions to cations, so they compare only between sites with like neighbours, and to about 0.03 electron. In our tests an imbalance of under 0.2 electron followed the gradient poorly. In a few test crystals an s electron was worth about +3.6 mm/s of shift, and a p electron −0.4.", "The remaining notes are on the crystal's structure and ground state.", "Another structure of this formula, one from Alexandria in space group R-3m, lies 42 meV per atom below the crystal."]}, "run_times": {"this_property": ["r²SCAN+rVV10 single point with electric field gradients, 2 runs (20 atoms): 24 s (162 k-points) and 45 s (300 k-points) on 16 vCPUs (AMD EPYC).", "r²SCAN+rVV10 single point (20 atoms, 162 k-points): 42 s on 16 vCPUs (AMD EPYC).", "Together these used 30 vCPU-minutes."]}}